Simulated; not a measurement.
{"material": "ScGa₂ on InAlAs₂(001)", "family": "metallic compounds on III–V and II–VI semiconductors", "design": {"semiconductor": "InAlAs2", "face": "(001)", "contact": "ScGa2"}, "name": "ScGa₂ on InAlAs₂(001)", "semiconductor": "InAlAs2", "semiconductor_face": "(001)", "contact": "ScGa2", "contact_structure": "relaxed from COD 1523235", "contact_space_group": "Imma", "spin": "none, so any magnetic order is left out", "terminating_element": null, "segregated_element": null, "method": "Periodic cells of alternating semiconductor and contact, each with two interfaces and its own orientation of the contact, which takes the strain. The learned potential PET-MAD chose each cell's endings and arrangement. Our DFT code then relaxed all but the semiconductor's middle in r²SCAN (PAW, 480 eV). A barrier joins r²SCAN's Fermi level to the bulk's HSE06 band edges through the electrostatic potential in that middle, with spin–orbit coupling in the valence edge. It and the interface energy are means of the cell's two interfaces. The interface energy is against the bulk semiconductor and the strained contact, whose strain energy is the learned potential's, at the chemical potentials given, which are in the middle of any range that is left free, and against the pure element for any added atoms. That with no reservoir has each cell at the potentials that favour it least, of those that the two crystals allow with the difference between the two mixed elements held as given. A relaxation has settled once its forces are under 0.12 eV/Å and the next step promises under 0.03 eV, or once they are under 0.35 eV/Å and two steps have gained under 0.03 eV.", "check_against_measurements": {"summary": "This method failed its comparison with measurements on such contacts. Against 47 published barriers of cleanly laid contacts on III–V crystals, nearly all pure metals and two on an antimony-covered face, it was 0.30 eV off (root mean square), and 0.19 eV too low on average. The difference between two contacts on one crystal was 0.22 eV off, which is worse than the 0.17 eV of predicting none, though the difference between two semiconductors under one metal did beat that. These compounds, the ordered alloys and interface energies are unchecked. So these values are this method's, and aren't known to be a real contact's.", "properties": {}}, "notes": ["arsenic's chemical potential is against its layers as r²SCAN relaxed them, which lie much further apart than in grey arsenic", "every interface is clean and at 0 K; the search lets the outer 3 to 4 Å of each crystal mix, which for a reactive metal can take up most or all of the contact, as that may be only 11 Å thick", "the search is short and can miss the lowest arrangement, and the barriers have no image lowering or band bending", "the k-mesh is shifted to leave out the zone's centre, so states at a band's very edge aren't sampled; a negative barrier means that the Fermi level lies in the band, and its size is rough", "VASP supplied the band edges' small steps from the k-mesh to the true extrema, and the spin–orbit shift", "the two mixed elements' chemical potentials differ as the energies of formation of InAs and AlAs do, or as nearly as the contact allows", "InAlAs₂ is an ordered crystal, which stands for the alloy with equal parts"], "caution": "Some of these results are doubtful; see the notes after them.", "electron_barrier_eV": 0.37, "hole_barrier_eV": 0.99, "hse06_band_gap_eV": 1.36, "interface_energy_J_per_m2": 0.33, "interface_energy_with_no_reservoir_J_per_m2": 0.99, "values_are": "means over the cells", "cells_without_a_result": 0, "barrier_standard_error_eV": 0.09, "barrier_standard_error_is": "from the difference between a cell's two interfaces", "chemical_potentials_against_the_elements_eV": {"In": -0.37, "Al": -0.85, "As": -0.37, "Sc": -0.96, "Ga": -0.48}, "cells": [{"contact_face": "(001)", "contact_strains_percent": [1.7, -5.5], "area_angstrom2": 103.6, "formula": "Al24As54Ga49In24Sc32", "electron_barrier_eV": 0.39, "hole_barrier_eV": 0.98, "interface_energy_J_per_m2": 0.28, "rough_electron_barriers_at_the_semiconductors_upper_and_lower_faces_from_the_field_in_its_middle_eV": [0.57, 0.2], "k_mesh": [4, 2, 1], "largest_force_eV_per_angstrom": 0.091, "relaxation_settled": true, "thickest_mixed_layer_angstrom": 2.2, "contact_atoms": 81, "contact_atoms_over_3.6_angstrom_from_the_semiconductors": 55, "structure_from_the_learned_potential": {"lattice_angstrom": [[8.311, 0.0, 0.0], [0.0, 12.467, 0.0], [4.1, -4.387, 39.339]], "species": ["Ga", "Ga", "Ga", "Ga", "Ga", "Ga", "Ga", "Ga", "Ga", "Ga", "Ga", "Ga", "Ga", "Ga", "Ga", "Ga", "Sc", "Sc", "Sc", "Sc", "Sc", "Sc", "Sc", "Sc", "As", "Ga", "As", "As", "As", "As", "As", "Sc", "In", "In", "In", "In", "In", "In", "As", "As", "As", "As", "As", "As", "Al", "Al", "Al", "Al", "Al", "Al", "As", "As", "As", "As", "As", "As", "In", "In", "In", "In", "In", "In", "As", "As", "As", "As", "As", "As", "Al", "Al", "Al", "Al", "Al", "Al", "As", "As", "As", "As", "As", "As", "In", "In", "In", "In", "In", "In", "As", "As", "As", "As", "As", "As", "Al", "Al", "Al", "Al", "Al", "Al", "As", "As", "As", "As", "As", "As", "In", "In", "In", "In", "In", "In", "As", "As", "As", "As", "As", "As", "Al", "Al", "Al", "Al", "Al", "Al", "As", "As", "As", "As", "Sc", "As", "As", "Sc", "Sc", "Sc", "Sc", "Sc", "Sc", "Ga", "Ga", "Ga", "Ga", "Ga", "Ga", "Ga", "Ga", "Ga", "Ga", "Ga", "Ga", "Ga", "Ga", "Ga", "Ga", "Sc", "Sc", "Sc", "Sc", "Sc", "Sc", "Sc", "Sc", "Ga", "Ga", "Ga", "Ga", "Ga", "Ga", "Ga", "Ga", "Ga", "Ga", "Ga", "Ga", "Ga", "Ga", "Ga", "Ga", "Sc", "Sc", "Sc", "Sc", "Sc", "Sc", "Sc", "Sc"], "cartesian_positions_angstrom": [[0.142, 0.503, -16.489], [0.062, 4.019, -16.482], [0.082, 6.617, -16.444], [4.094, 0.505, -16.477], [0.063, 10.34, -16.437], [4.178, 4.014, -16.48], [4.153, 6.622, -16.424], [4.181, 10.334, -16.418], [6.278, 0.367, -15.344], [6.277, 6.636, -15.124], [6.276, 4.022, -15.122], [6.284, 10.178, -15.039], [2.121, 3.968, -15.016], [2.115, 10.316, -14.978], [2.111, 6.605, -14.911], [2.113, 0.618, -14.901], [0.08, 8.45, -14.171], [4.105, 8.457, -14.103], [8.253, 2.283, -14.045], [4.297, 2.285, -14.021], [4.171, 11.619, -13.467], [0.083, 11.588, -13.419], [4.322, 5.292, -13.327], [8.211, 5.297, -13.302], [6.288, 0.77, -12.891], [6.19, 9.812, -12.493], [6.219, 7.31, -12.412], [2.109, 3.986, -12.154], [2.02, 8.304, -12.019], [6.248, 3.753, -11.938], [2.139, 0.02, -11.868], [8.034, 8.47, -10.663], [2.163, 6.106, -10.417], [2.283, 10.418, -10.265], [2.115, 2.096, -10.244], [6.213, 11.242, -10.19], [6.127, 5.728, -10.16], [6.242, 1.71, -10.097], [0.022, 6.295, -8.753], [0.052, 10.366, -8.69], [4.09, 6.208, -8.613], [0.055, 2.11, -8.612], [4.135, 2.092, -8.574], [4.247, 10.411, -8.578], [0.031, 0.025, -7.262], [8.311, 4.18, -7.279], [8.327, 8.337, -7.236], [4.127, 0.012, -7.227], [4.13, 4.149, -7.234], [4.195, 8.325, -7.283], [6.247, -0.003, -5.927], [6.236, 4.173, -5.926], [6.249, 8.3, -5.913], [2.069, -0.01, -5.89], [2.054, 4.17, -5.908], [2.11, 8.309, -5.93], [6.233, 10.389, -4.298], [6.233, 2.078, -4.298], [6.233, 6.233, -4.298], [2.078, 10.389, -4.298], [2.078, 2.078, -4.298], [2.078, 6.233, -4.298], [0.0, 10.389, -2.695], [0.0, 2.078, -2.695], [0.0, 6.233, -2.695], [4.156, 10.389, -2.695], [4.156, 2.078, -2.695], [4.156, 6.233, -2.695], [0.0, 0.0, -1.348], [8.311, 4.156, -1.348], [8.311, 8.311, -1.348], [4.156, 0.0, -1.348], [4.156, 4.156, -1.348], [4.156, 8.311, -1.348], [6.233, 0.0, 0.0], [6.233, 4.156, 0.0], [6.233, 8.311, 0.0], [2.078, 0.0, 0.0], [2.078, 4.156, 0.0], [2.078, 8.311, 0.0], [6.233, 10.389, 1.603], [6.233, 2.078, 1.603], [6.233, 6.233, 1.603], [2.078, 10.389, 1.603], [2.078, 2.078, 1.603], [2.078, 6.233, 1.603], [0.0, 10.389, 3.206], [0.0, 2.078, 3.206], [0.0, 6.233, 3.206], [4.156, 10.389, 3.206], [4.156, 2.078, 3.206], [4.156, 6.233, 3.206], [0.0, 0.0, 4.554], [8.311, 4.156, 4.554], [8.311, 8.311, 4.554], [4.156, 0.0, 4.554], [4.156, 4.156, 4.554], [4.156, 8.311, 4.554], [6.235, 0.022, 5.912], [6.22, 4.147, 5.904], [6.235, 8.278, 5.912], [2.076, 0.021, 5.912], [2.09, 4.146, 5.904], [2.075, 8.279, 5.913], [6.211, 10.383, 7.458], [2.092, 10.383, 7.461], [2.14, 6.202, 7.53], [6.162, 6.202, 7.53], [2.139, 2.093, 7.536], [6.162, 2.094, 7.535], [4.154, 10.374, 9.053], [-0.003, 6.046, 9.053], [-0.005, 2.233, 9.062], [8.307, 10.376, 9.069], [4.152, 6.212, 9.227], [4.152, 2.072, 9.234], [8.307, 8.088, 10.292], [-0.001, 0.187, 10.298], [4.151, 8.378, 10.471], [4.153, 12.366, 10.471], [4.15, 4.144, 10.663], [-0.003, 4.144, 10.681], [6.296, 8.461, 11.81], [2.006, 8.462, 11.809], [2.01, 12.263, 11.816], [6.298, 12.267, 11.818], [8.305, 10.365, 11.891], [2.071, 4.144, 12.058], [6.234, 4.145, 12.055], [2.069, 1.848, 13.477], [6.209, 1.854, 13.478], [2.061, 6.432, 13.504], [6.225, 6.428, 13.502], [2.214, 10.339, 14.049], [6.082, 10.339, 14.051], [8.302, 8.462, 14.737], [8.302, 12.19, 14.736], [4.149, 8.345, 14.81], [4.147, 12.332, 14.814], [4.142, 5.466, 15.154], [4.139, 2.73, 15.151], [8.298, 5.457, 15.138], [8.297, 2.674, 15.154], [2.052, 8.412, 16.262], [6.24, 8.418, 16.271], [2.05, 12.23, 16.262], [6.237, 12.228, 16.27], [6.223, 5.842, 16.497], [2.062, 5.838, 16.5], [2.071, 2.337, 16.496], [6.214, 2.335, 16.492], [4.142, 4.093, 17.637], [4.144, 10.326, 17.055], [8.299, 4.091, 17.63], [8.299, 10.325, 17.125], [8.302, 0.986, 18.012], [8.301, 7.195, 18.033], [4.146, 0.984, 18.015], [4.147, 7.195, 18.031], [2.063, 2.746, 19.027], [2.069, 9.019, 18.818], [6.227, 2.746, 19.021], [6.223, 9.02, 18.834], [2.069, 11.629, 18.81], [2.063, 5.441, 19.038], [6.221, 11.63, 18.825], [6.227, 5.434, 19.032], [8.295, 2.755, 20.399], [8.308, 9.017, 20.262], [4.148, 2.754, 20.385], [4.137, 9.018, 20.256], [8.307, 11.633, 20.244], [8.298, 5.411, 20.419], [4.139, 11.632, 20.245], [4.148, 5.41, 20.405], [2.064, 0.917, 21.227], [2.066, 7.257, 21.246], [6.222, 0.924, 21.243], [6.221, 7.259, 21.244], [6.217, 10.35, 21.845], [6.218, 4.071, 22.052], [2.066, 10.336, 21.875], [2.068, 4.066, 22.016]]}, "structure_relaxed_in_r2scan": {"lattice_angstrom": [[8.311, 0.0, 0.0], [0.0, 12.467, 0.0], [4.1, -4.381, 39.37]], "species": ["Ga", "Ga", "Ga", "Ga", "Ga", "Ga", "Ga", "Ga", "Ga", "Ga", "Ga", "Ga", "Ga", "Ga", "Ga", "Ga", "Sc", "Sc", "Sc", "Sc", "Sc", "Sc", "Sc", "Sc", "As", "Ga", "As", "As", "As", "As", "As", "Sc", "In", "In", "In", "In", "In", "In", "As", "As", "As", "As", "As", "As", "Al", "Al", "Al", "Al", "Al", "Al", "As", "As", "As", "As", "As", "As", "In", "In", "In", "In", "In", "In", "As", "As", "As", "As", "As", "As", "Al", "Al", "Al", "Al", "Al", "Al", "As", "As", "As", "As", "As", "As", "In", "In", "In", "In", "In", "In", "As", "As", "As", "As", "As", "As", "Al", "Al", "Al", "Al", "Al", "Al", "As", "As", "As", "As", "As", "As", "In", "In", "In", "In", "In", "In", "As", "As", "As", "As", "As", "As", "Al", "Al", "Al", "Al", "Al", "Al", "As", "As", "As", "As", "Sc", "As", "As", "Sc", "Sc", "Sc", "Sc", "Sc", "Sc", "Ga", "Ga", "Ga", "Ga", "Ga", "Ga", "Ga", "Ga", "Ga", "Ga", "Ga", "Ga", "Ga", "Ga", "Ga", "Ga", "Sc", "Sc", "Sc", "Sc", "Sc", "Sc", "Sc", "Sc", "Ga", "Ga", "Ga", "Ga", "Ga", "Ga", "Ga", "Ga", "Ga", "Ga", "Ga", "Ga", "Ga", "Ga", "Ga", "Ga", "Sc", "Sc", "Sc", "Sc", "Sc", "Sc", "Sc", "Sc"], "cartesian_positions_angstrom": [[0.132, 0.501, -16.51], [0.072, 4.03, -16.514], [0.085, 6.658, -16.472], [4.111, 0.506, -16.494], [0.078, 10.291, -16.452], [4.174, 4.027, -16.508], [4.158, 6.665, -16.441], [4.171, 10.281, -16.431], [6.282, 0.338, -15.351], [6.286, 6.654, -15.116], [6.28, 4.032, -15.132], [6.284, 10.171, -15.072], [2.122, 3.931, -15.043], [2.118, 10.284, -14.979], [2.112, 6.613, -14.926], [2.114, 0.608, -14.963], [0.085, 8.441, -14.156], [4.114, 8.45, -14.091], [8.228, 2.27, -14.148], [4.34, 2.269, -14.125], [4.165, 11.627, -13.478], [0.108, 11.601, -13.438], [4.329, 5.274, -13.308], [8.206, 5.293, -13.289], [6.303, 0.769, -12.934], [6.224, 9.825, -12.512], [6.223, 7.322, -12.366], [2.109, 4.041, -12.107], [2.062, 8.313, -11.995], [6.248, 3.725, -11.925], [2.146, 0.012, -11.848], [8.074, 8.468, -10.704], [2.16, 6.129, -10.389], [2.258, 10.414, -10.234], [2.112, 2.108, -10.261], [6.177, 11.236, -10.213], [6.116, 5.73, -10.143], [6.233, 1.684, -10.104], [0.013, 6.297, -8.718], [0.014, 10.36, -8.671], [4.084, 6.223, -8.578], [0.05, 2.102, -8.612], [4.127, 2.088, -8.567], [4.24, 10.398, -8.557], [0.023, 0.023, -7.27], [8.307, 4.166, -7.28], [8.311, 8.332, -7.233], [4.12, 0.006, -7.231], [4.125, 4.146, -7.233], [4.181, 8.324, -7.261], [6.241, -0.002, -5.919], [6.232, 4.169, -5.917], [6.241, 8.303, -5.894], [2.062, -0.008, -5.88], [2.05, 4.167, -5.894], [2.092, 8.308, -5.912], [6.233, 10.389, -4.298], [6.233, 2.078, -4.298], [6.233, 6.233, -4.298], [2.078, 10.389, -4.298], [2.078, 2.078, -4.298], [2.078, 6.233, -4.298], [0.0, 10.389, -2.695], [0.0, 2.078, -2.695], [0.0, 6.233, -2.695], [4.156, 10.389, -2.695], [4.156, 2.078, -2.695], [4.156, 6.233, -2.695], [0.0, 0.0, -1.348], [8.311, 4.156, -1.348], [8.311, 8.311, -1.348], [4.156, 0.0, -1.348], [4.156, 4.156, -1.348], [4.156, 8.311, -1.348], [6.233, 0.0, 0.0], [6.233, 4.156, 0.0], [6.233, 8.311, 0.0], [2.078, 0.0, 0.0], [2.078, 4.156, 0.0], [2.078, 8.311, 0.0], [6.233, 10.389, 1.603], [6.233, 2.078, 1.603], [6.233, 6.233, 1.603], [2.078, 10.389, 1.603], [2.078, 2.078, 1.603], [2.078, 6.233, 1.603], [0.0, 10.389, 3.206], [0.0, 2.078, 3.206], [0.0, 6.233, 3.206], [4.156, 10.389, 3.206], [4.156, 2.078, 3.206], [4.156, 6.233, 3.206], [0.0, 0.0, 4.554], [8.311, 4.156, 4.554], [8.311, 8.311, 4.554], [4.156, 0.0, 4.554], [4.156, 4.156, 4.554], [4.156, 8.311, 4.554], [6.235, 0.03, 5.906], [6.222, 4.149, 5.901], [6.235, 8.268, 5.905], [2.075, 0.03, 5.906], [2.089, 4.149, 5.9], [2.075, 8.268, 5.906], [6.233, 10.38, 7.448], [2.073, 10.381, 7.45], [2.125, 6.195, 7.554], [6.182, 6.194, 7.555], [2.124, 2.1, 7.554], [6.181, 2.1, 7.554], [4.153, 10.369, 8.993], [-0.002, 6.041, 9.091], [-0.004, 2.238, 9.092], [8.308, 10.372, 9.048], [4.153, 6.186, 9.222], [4.152, 2.096, 9.219], [8.308, 8.116, 10.286], [-0.003, 0.159, 10.283], [4.152, 8.374, 10.42], [4.154, 12.368, 10.408], [4.151, 4.138, 10.74], [-0.003, 4.137, 10.77], [6.275, 8.477, 11.756], [2.03, 8.476, 11.758], [2.037, 12.243, 11.746], [6.267, 12.248, 11.75], [8.308, 10.377, 11.978], [2.079, 4.126, 12.144], [6.223, 4.131, 12.142], [2.04, 1.687, 13.565], [6.258, 1.7, 13.563], [2.037, 6.549, 13.574], [6.26, 6.552, 13.576], [2.291, 10.341, 13.995], [6.009, 10.337, 13.994], [8.303, 8.608, 14.696], [8.304, 12.065, 14.693], [4.154, 8.377, 14.822], [4.148, 12.297, 14.811], [4.146, 5.444, 15.086], [4.147, 2.762, 15.086], [8.305, 5.422, 15.093], [8.305, 2.768, 15.103], [2.037, 8.469, 16.227], [6.26, 8.469, 16.243], [2.039, 12.194, 16.229], [6.258, 12.205, 16.232], [6.228, 5.861, 16.459], [2.065, 5.874, 16.457], [2.068, 2.324, 16.45], [6.227, 2.336, 16.453], [4.142, 4.103, 17.616], [4.147, 10.329, 17.2], [8.308, 4.102, 17.624], [8.304, 10.329, 17.295], [8.304, 0.99, 17.943], [8.303, 7.205, 17.955], [4.145, 0.982, 17.933], [4.146, 7.213, 17.946], [2.066, 2.732, 18.996], [2.073, 9.001, 18.847], [6.226, 2.729, 18.987], [6.22, 8.998, 18.867], [2.073, 11.664, 18.836], [2.067, 5.463, 19.008], [6.219, 11.659, 18.848], [6.227, 5.471, 19.004], [8.298, 2.724, 20.368], [8.312, 8.992, 20.282], [4.148, 2.723, 20.358], [4.137, 8.991, 20.281], [8.308, 11.668, 20.263], [8.303, 5.457, 20.388], [4.139, 11.67, 20.264], [4.146, 5.461, 20.378], [2.067, 0.942, 21.267], [2.068, 7.236, 21.304], [6.225, 0.948, 21.279], [6.227, 7.243, 21.317], [6.221, 10.352, 21.868], [6.219, 4.073, 21.96], [2.065, 10.344, 21.902], [2.071, 4.074, 21.984]]}}, {"contact_face": "(010)", "contact_strains_percent": [5.6, 1.7], "area_angstrom2": 69.1, "formula": "Al16As36Ga34In16Sc20", "electron_barrier_eV": 0.44, "hole_barrier_eV": 0.92, "interface_energy_J_per_m2": 0.27, "rough_electron_barriers_at_the_semiconductors_upper_and_lower_faces_from_the_field_in_its_middle_eV": [0.61, 0.27], "k_mesh": [4, 4, 1], "largest_force_eV_per_angstrom": 0.055, "relaxation_settled": true, "thickest_mixed_layer_angstrom": 0.0, "contact_atoms": 54, "contact_atoms_over_3.6_angstrom_from_the_semiconductors": 38, "structure_from_the_learned_potential": {"lattice_angstrom": [[8.311, 0.0, 0.0], [0.0, 8.311, 0.0], [3.298, 4.105, 39.979]], "species": ["Sc", "Sc", "Sc", "Sc", "Ga", "Ga", "Ga", "Ga", "Ga", "Ga", "Ga", "Ga", "Sc", "Sc", "Sc", "Sc", "As", "As", "As", "As", "In", "In", "In", "In", "As", "As", "As", "As", "Al", "Al", "Al", "Al", "As", "As", "As", "As", "In", "In", "In", "In", "As", "As", "As", "As", "Al", "Al", "Al", "Al", "As", "As", "As", "As", "In", "In", "In", "In", "As", "As", "As", "As", "Al", "Al", "Al", "Al", "As", "As", "As", "As", "In", "In", "In", "In", "As", "As", "As", "As", "Al", "Al", "Al", "Al", "As", "As", "As", "As", "Ga", "Ga", "Sc", "Sc", "Sc", "Sc", "Ga", "Ga", "Ga", "Ga", "Ga", "Ga", "Ga", "Ga", "Sc", "Sc", "Sc", "Sc", "Ga", "Ga", "Ga", "Ga", "Ga", "Ga", "Ga", "Ga", "Sc", "Sc", "Sc", "Sc", "Ga", "Ga", "Ga", "Ga", "Ga", "Ga", "Ga", "Ga"], "cartesian_positions_angstrom": [[3.754, 0.022, -16.544], [3.754, 4.177, -16.544], [0.586, 2.103, -16.457], [0.586, 6.258, -16.457], [7.127, 0.025, -15.186], [7.126, 4.18, -15.186], [5.597, 6.258, -15.054], [5.596, 2.101, -15.054], [2.925, 2.101, -14.812], [2.926, 6.256, -14.812], [1.444, 0.025, -14.549], [1.444, 4.181, -14.549], [4.436, 4.182, -13.348], [4.435, 0.025, -13.348], [8.021, 6.267, -13.068], [8.023, 2.11, -13.068], [2.004, 4.15, -12.038], [2.003, 8.306, -12.038], [6.536, 4.174, -11.786], [6.535, 0.018, -11.786], [1.973, 6.228, -10.33], [1.973, 2.072, -10.33], [6.292, 6.252, -10.086], [6.292, 2.097, -10.086], [4.082, 6.239, -8.712], [4.082, 2.083, -8.712], [0.058, 6.242, -8.533], [0.058, 2.087, -8.533], [0.025, 0.009, -7.198], [0.025, 4.164, -7.198], [4.136, 8.316, -7.304], [4.136, 4.161, -7.304], [6.212, 0.0, -5.938], [6.212, 4.156, -5.938], [2.106, 0.001, -5.9], [2.106, 4.156, -5.9], [6.233, 6.233, -4.298], [6.233, 2.078, -4.298], [2.078, 6.233, -4.298], [2.078, 2.078, -4.298], [0.0, 6.233, -2.695], [0.0, 2.078, -2.695], [4.156, 6.233, -2.695], [4.156, 2.078, -2.695], [0.0, 0.0, -1.348], [0.0, 4.156, -1.348], [4.156, 8.311, -1.348], [4.156, 4.156, -1.348], [6.233, 0.0, 0.0], [6.233, 4.156, 0.0], [2.078, 0.0, 0.0], [2.078, 4.156, 0.0], [6.233, 6.233, 1.603], [6.233, 2.078, 1.603], [2.078, 6.233, 1.603], [2.078, 2.078, 1.603], [0.0, 6.233, 3.206], [0.0, 2.078, 3.206], [4.156, 6.233, 3.206], [4.156, 2.078, 3.206], [0.0, 0.0, 4.554], [0.0, 4.156, 4.554], [4.156, 8.311, 4.554], [4.156, 4.156, 4.554], [6.223, -0.005, 5.936], [6.223, 4.15, 5.936], [2.087, -0.007, 5.882], [2.087, 4.149, 5.882], [2.11, 6.226, 7.461], [2.11, 2.071, 7.461], [6.199, 6.228, 7.556], [6.199, 2.072, 7.556], [0.051, 6.221, 9.061], [0.051, 2.066, 9.061], [4.096, 6.221, 9.171], [4.096, 2.066, 9.171], [0.144, 8.298, 10.377], [0.144, 4.143, 10.377], [4.04, 4.143, 10.563], [4.041, 8.298, 10.563], [6.324, 4.14, 11.61], [6.324, 8.295, 11.61], [1.978, 8.29, 12.063], [1.978, 4.135, 12.063], [5.411, 2.066, 12.779], [5.411, 6.222, 12.779], [2.749, 6.212, 13.66], [2.749, 2.057, 13.66], [7.968, 8.291, 13.754], [7.968, 4.135, 13.754], [6.262, 2.05, 15.189], [6.262, 6.206, 15.189], [4.721, 4.127, 15.203], [4.721, 8.282, 15.203], [0.576, 2.058, 15.611], [0.576, 6.213, 15.611], [2.13, 8.291, 15.77], [2.129, 4.135, 15.77], [3.9, 6.206, 17.089], [3.9, 2.05, 17.089], [7.013, 8.284, 17.048], [7.013, 4.128, 17.048], [0.583, 6.205, 18.31], [0.583, 2.049, 18.31], [2.098, 8.283, 18.394], [2.098, 4.127, 18.394], [4.739, 8.284, 18.984], [4.739, 4.128, 18.984], [6.266, 2.051, 18.95], [6.266, 6.206, 18.95], [8.079, 8.284, 20.276], [8.079, 4.128, 20.276], [2.907, 2.05, 20.278], [2.907, 6.206, 20.278], [4.713, 8.282, 21.611], [4.713, 4.126, 21.611], [6.226, 2.047, 21.567], [6.226, 6.203, 21.567], [0.583, 2.05, 22.232], [0.583, 6.206, 22.232], [2.1, 4.128, 22.17], [2.1, 8.284, 22.17]]}, "structure_relaxed_in_r2scan": {"lattice_angstrom": [[8.311, 0.0, 0.0], [0.0, 8.311, 0.0], [3.3, 4.107, 40.02]], "species": ["Sc", "Sc", "Sc", "Sc", "Ga", "Ga", "Ga", "Ga", "Ga", "Ga", "Ga", "Ga", "Sc", "Sc", "Sc", "Sc", "As", "As", "As", "As", "In", "In", "In", "In", "As", "As", "As", "As", "Al", "Al", "Al", "Al", "As", "As", "As", "As", "In", "In", "In", "In", "As", "As", "As", "As", "Al", "Al", "Al", "Al", "As", "As", "As", "As", "In", "In", "In", "In", "As", "As", "As", "As", "Al", "Al", "Al", "Al", "As", "As", "As", "As", "In", "In", "In", "In", "As", "As", "As", "As", "Al", "Al", "Al", "Al", "As", "As", "As", "As", "Ga", "Ga", "Sc", "Sc", "Sc", "Sc", "Ga", "Ga", "Ga", "Ga", "Ga", "Ga", "Ga", "Ga", "Sc", "Sc", "Sc", "Sc", "Ga", "Ga", "Ga", "Ga", "Ga", "Ga", "Ga", "Ga", "Sc", "Sc", "Sc", "Sc", "Ga", "Ga", "Ga", "Ga", "Ga", "Ga", "Ga", "Ga"], "cartesian_positions_angstrom": [[3.734, 0.021, -16.561], [3.734, 4.176, -16.561], [0.569, 2.101, -16.457], [0.569, 6.257, -16.457], [7.116, 0.022, -15.196], [7.116, 4.178, -15.196], [5.603, 6.255, -15.04], [5.602, 2.099, -15.04], [2.948, 2.1, -14.76], [2.948, 6.255, -14.76], [1.404, 0.024, -14.643], [1.403, 4.18, -14.643], [4.461, 4.174, -13.33], [4.46, 0.019, -13.33], [7.973, 6.26, -13.084], [7.974, 2.104, -13.083], [2.011, 4.15, -12.058], [2.011, 8.306, -12.058], [6.556, 4.175, -11.75], [6.555, 0.019, -11.75], [1.965, 6.226, -10.367], [1.965, 2.071, -10.367], [6.306, 6.251, -10.081], [6.306, 2.095, -10.081], [4.075, 6.238, -8.712], [4.075, 2.083, -8.712], [0.074, 6.239, -8.518], [0.074, 2.084, -8.518], [0.027, 0.005, -7.195], [0.027, 4.161, -7.195], [4.14, 8.316, -7.32], [4.14, 4.16, -7.32], [6.211, 0.001, -5.922], [6.211, 4.156, -5.922], [2.113, 0.001, -5.887], [2.113, 4.157, -5.887], [6.233, 6.233, -4.298], [6.233, 2.078, -4.298], [2.078, 6.233, -4.298], [2.078, 2.078, -4.298], [0.0, 6.233, -2.695], [0.0, 2.078, -2.695], [4.156, 6.233, -2.695], [4.156, 2.078, -2.695], [0.0, 0.0, -1.348], [0.0, 4.156, -1.348], [4.156, 8.311, -1.348], [4.156, 4.156, -1.348], [6.233, 0.0, 0.0], [6.233, 4.156, 0.0], [2.078, 0.0, 0.0], [2.078, 4.156, 0.0], [6.233, 6.233, 1.603], [6.233, 2.078, 1.603], [2.078, 6.233, 1.603], [2.078, 2.078, 1.603], [0.0, 6.233, 3.206], [0.0, 2.078, 3.206], [4.156, 6.233, 3.206], [4.156, 2.078, 3.206], [0.0, 0.0, 4.554], [0.0, 4.156, 4.554], [4.156, 8.311, 4.554], [4.156, 4.156, 4.554], [6.226, -0.004, 5.931], [6.226, 4.151, 5.931], [2.086, -0.005, 5.874], [2.086, 4.15, 5.874], [2.115, 6.228, 7.459], [2.115, 2.072, 7.46], [6.191, 6.228, 7.559], [6.191, 2.072, 7.559], [0.053, 6.222, 9.044], [0.053, 2.066, 9.044], [4.094, 6.225, 9.164], [4.094, 2.069, 9.164], [0.14, 8.299, 10.371], [0.14, 4.143, 10.371], [4.039, 4.147, 10.563], [4.039, 8.302, 10.563], [6.319, 4.139, 11.603], [6.319, 8.295, 11.603], [1.977, 8.292, 12.033], [1.977, 4.137, 12.033], [5.423, 2.062, 12.805], [5.423, 6.217, 12.805], [2.755, 6.213, 13.676], [2.755, 2.057, 13.676], [7.999, 8.29, 13.738], [7.999, 4.134, 13.738], [6.267, 2.053, 15.182], [6.267, 6.209, 15.182], [4.678, 4.13, 15.216], [4.678, 8.286, 15.216], [0.556, 2.056, 15.608], [0.556, 6.211, 15.608], [2.105, 8.289, 15.771], [2.105, 4.133, 15.771], [3.918, 6.208, 17.098], [3.918, 2.053, 17.098], [6.967, 8.286, 17.067], [6.967, 4.131, 17.067], [0.561, 6.208, 18.324], [0.561, 2.052, 18.324], [2.112, 8.285, 18.394], [2.112, 4.13, 18.394], [4.704, 8.286, 19.01], [4.704, 4.13, 19.01], [6.266, 2.052, 18.961], [6.266, 6.208, 18.961], [8.095, 8.286, 20.297], [8.095, 4.13, 20.297], [2.916, 2.052, 20.292], [2.916, 6.207, 20.292], [4.708, 8.285, 21.641], [4.708, 4.129, 21.641], [6.258, 2.051, 21.574], [6.258, 6.207, 21.574], [0.576, 2.051, 22.249], [0.576, 6.207, 22.249], [2.112, 4.129, 22.194], [2.112, 8.285, 22.194]]}}, {"contact_face": "(011)", "contact_strains_percent": [4.1, -5.1], "area_angstrom2": 103.6, "formula": "Al24As55Ga52In24Sc33", "electron_barrier_eV": 0.27, "hole_barrier_eV": 1.09, "interface_energy_J_per_m2": 0.45, "rough_electron_barriers_at_the_semiconductors_upper_and_lower_faces_from_the_field_in_its_middle_eV": [0.21, 0.33], "k_mesh": [4, 2, 1], "largest_force_eV_per_angstrom": 0.09, "relaxation_settled": true, "thickest_mixed_layer_angstrom": 2.9, "contact_atoms": 85, "contact_atoms_over_3.6_angstrom_from_the_semiconductors": 52, "structure_from_the_learned_potential": {"lattice_angstrom": [[8.311, 0.0, 0.0], [0.0, 12.467, 0.0], [-2.271, 1.168, 39.895]], "species": ["Ga", "Ga", "Ga", "Ga", "Ga", "Ga", "Sc", "Ga", "Sc", "Ga", "Sc", "Ga", "Ga", "Sc", "Sc", "As", "Sc", "Sc", "Sc", "Ga", "Sc", "Sc", "Ga", "Ga", "Ga", "As", "As", "As", "As", "As", "Sc", "In", "Sc", "In", "In", "In", "In", "In", "As", "As", "As", "As", "As", "As", "Al", "Al", "Al", "Al", "Al", "Al", "As", "As", "As", "As", "As", "As", "In", "In", "In", "In", "In", "In", "As", "As", "As", "As", "As", "As", "Al", "Al", "Al", "Al", "Al", "Al", "As", "As", "As", "As", "As", "As", "In", "In", "In", "In", "In", "In", "As", "As", "As", "As", "As", "As", "Al", "Al", "Al", "Al", "Al", "Al", "As", "As", "As", "As", "As", "As", "In", "In", "In", "In", "In", "In", "As", "As", "As", "As", "As", "As", "Al", "Al", "Al", "Al", "Al", "Al", "As", "As", "As", "As", "As", "As", "Sc", "Sc", "Sc", "Ga", "Sc", "Sc", "Ga", "Ga", "Ga", "Sc", "Ga", "Ga", "Ga", "Ga", "As", "Ga", "Ga", "Ga", "Ga", "Sc", "Sc", "Ga", "Sc", "Sc", "Sc", "Ga", "Ga", "Ga", "Ga", "Ga", "Ga", "Ga", "Ga", "Ga", "Ga", "Ga", "Ga", "Ga", "Ga", "Ga", "Sc", "Sc", "Sc", "Sc", "Sc", "Sc", "Sc", "Sc", "Sc", "Sc", "Ga", "Ga", "Ga", "Ga", "Ga", "Ga", "Ga", "Ga", "Ga", "Ga"], "cartesian_positions_angstrom": [[4.018, 8.708, -16.288], [0.64, 11.197, -16.278], [5.848, 1.228, -16.18], [7.383, 6.266, -16.209], [2.4, 3.781, -16.154], [2.996, 10.8, -15.524], [7.771, 3.574, -15.407], [6.318, 8.293, -15.277], [4.44, 6.105, -15.306], [4.809, 3.346, -15.385], [1.161, 8.605, -15.234], [1.383, 5.85, -15.224], [8.263, 0.827, -15.207], [6.226, 11.103, -15.101], [2.971, 1.173, -15.032], [4.021, 11.742, -13.385], [4.198, 9.057, -13.371], [1.154, 11.38, -13.325], [6.309, 1.404, -13.278], [7.442, 9.21, -13.231], [2.184, 4.115, -13.129], [7.718, 6.376, -13.208], [5.462, 4.624, -13.183], [2.786, 6.705, -13.025], [1.101, 1.588, -12.824], [7.867, 3.659, -12.726], [4.104, 2.522, -12.58], [1.546, 8.755, -12.387], [6.878, 11.473, -12.216], [5.958, 7.864, -11.616], [4.463, 0.305, -10.818], [2.078, 10.714, -10.457], [8.26, 0.345, -10.434], [2.103, 5.638, -10.422], [6.315, 2.739, -10.32], [2.11, 2.704, -10.292], [6.338, 9.894, -10.024], [6.17, 5.599, -10.016], [4.104, 10.431, -8.724], [0.085, 6.235, -8.73], [4.173, 2.04, -8.659], [0.13, 10.472, -8.588], [4.033, 6.222, -8.656], [0.054, 2.152, -8.518], [-0.011, 0.058, -7.157], [8.35, 4.266, -7.219], [8.353, 8.281, -7.305], [4.135, 0.012, -7.261], [4.144, 4.169, -7.269], [4.132, 8.286, -7.314], [6.198, -0.003, -5.901], [6.237, 4.161, -5.926], [6.24, 8.322, -5.975], [2.087, -0.005, -5.894], [2.101, 4.147, -5.888], [2.089, 8.319, -5.924], [6.233, 10.389, -4.298], [6.233, 2.078, -4.298], [6.233, 6.233, -4.298], [2.078, 10.389, -4.298], [2.078, 2.078, -4.298], [2.078, 6.233, -4.298], [0.0, 10.389, -2.695], [0.0, 2.078, -2.695], [0.0, 6.233, -2.695], [4.156, 10.389, -2.695], [4.156, 2.078, -2.695], [4.156, 6.233, -2.695], [0.0, 0.0, -1.348], [8.311, 4.156, -1.348], [8.311, 8.311, -1.348], [4.156, 0.0, -1.348], [4.156, 4.156, -1.348], [4.156, 8.311, -1.348], [6.233, 0.0, 0.0], [6.233, 4.156, 0.0], [6.233, 8.311, 0.0], [2.078, 0.0, 0.0], [2.078, 4.156, 0.0], [2.078, 8.311, 0.0], [6.233, 10.389, 1.603], [6.233, 2.078, 1.603], [6.233, 6.233, 1.603], [2.078, 10.389, 1.603], [2.078, 2.078, 1.603], [2.078, 6.233, 1.603], [0.0, 10.389, 3.206], [0.0, 2.078, 3.206], [0.0, 6.233, 3.206], [4.156, 10.389, 3.206], [4.156, 2.078, 3.206], [4.156, 6.233, 3.206], [0.0, 0.0, 4.554], [8.311, 4.156, 4.554], [8.311, 8.311, 4.554], [4.156, 0.0, 4.554], [4.156, 4.156, 4.554], [4.156, 8.311, 4.554], [6.236, -0.005, 5.932], [6.235, 4.167, 5.935], [6.242, 8.303, 5.917], [2.075, -0.034, 5.916], [2.072, 4.162, 5.896], [2.071, 8.306, 5.914], [2.025, 2.078, 7.439], [2.012, 6.225, 7.494], [6.237, 2.086, 7.513], [6.297, 10.369, 7.51], [6.266, 6.248, 7.538], [2.048, 10.36, 7.527], [4.182, 10.359, 9.066], [4.108, 6.323, 9.092], [4.079, 2.082, 9.079], [8.325, 2.002, 9.106], [0.013, 6.211, 9.215], [0.017, 10.321, 9.202], [4.248, 4.216, 10.283], [4.202, 12.416, 10.366], [8.299, 4.045, 10.445], [4.235, 8.374, 10.504], [0.076, 12.42, 10.503], [0.066, 8.287, 10.636], [6.222, 0.255, 11.709], [2.183, 12.386, 11.835], [6.163, 4.01, 11.878], [6.209, 8.053, 11.93], [1.969, 4.315, 12.077], [2.273, 8.456, 12.098], [3.721, 2.223, 12.381], [4.242, 6.06, 12.791], [7.94, 5.901, 12.9], [5.516, 11.25, 13.545], [6.63, 1.911, 13.791], [2.631, 10.741, 14.081], [0.391, 8.496, 14.029], [1.204, 0.762, 14.067], [0.798, 3.275, 14.211], [5.991, 8.654, 14.548], [7.983, 11.002, 14.426], [4.402, 3.699, 14.836], [4.207, 0.734, 14.692], [2.651, 7.624, 14.594], [6.152, 5.829, 14.816], [2.176, 4.413, 16.202], [3.866, 9.308, 16.342], [7.387, 7.027, 16.648], [5.62, 1.961, 16.549], [7.517, 4.168, 16.438], [5.837, 11.626, 16.437], [0.582, 11.923, 16.608], [2.484, 1.672, 16.57], [4.227, 6.512, 16.543], [0.926, 9.189, 16.642], [4.463, 3.888, 17.637], [6.153, 8.989, 17.467], [7.895, 1.494, 17.501], [1.297, 6.326, 17.494], [2.935, 11.36, 17.383], [6.14, 5.559, 18.629], [7.708, 10.544, 18.689], [1.152, 3.131, 18.603], [2.823, 8.081, 18.555], [4.392, 0.577, 18.625], [3.414, 2.618, 19.643], [5.119, 7.619, 19.515], [6.744, 0.165, 19.518], [0.148, 5.123, 19.6], [1.764, 10.096, 19.519], [6.57, 2.95, 19.608], [8.232, 7.922, 19.608], [1.564, 0.441, 19.565], [3.232, 5.445, 19.608], [4.888, 10.44, 19.603], [6.459, 5.892, 21.539], [8.051, 10.864, 21.516], [1.436, 3.408, 21.592], [3.093, 8.409, 21.515], [4.765, 0.88, 21.544], [1.252, 6.202, 21.639], [2.84, 11.2, 21.554], [4.602, 3.691, 21.651], [6.188, 8.691, 21.562], [7.9, 1.186, 21.574], [6.971, 3.233, 22.57], [0.169, 8.223, 22.534], [1.945, 0.82, 22.549], [3.625, 5.826, 22.415], [5.131, 10.69, 22.539]]}, "structure_relaxed_in_r2scan": {"lattice_angstrom": [[8.311, 0.0, 0.0], [0.0, 12.467, 0.0], [-2.285, 1.177, 39.914]], "species": ["Ga", "Ga", "Ga", "Ga", "Ga", "Ga", "Sc", "Ga", "Sc", "Ga", "Sc", "Ga", "Ga", "Sc", "Sc", "As", "Sc", "Sc", "Sc", "Ga", "Sc", "Sc", "Ga", "Ga", "Ga", "As", "As", "As", "As", "As", "Sc", "In", "Sc", "In", "In", "In", "In", "In", "As", "As", "As", "As", "As", "As", "Al", "Al", "Al", "Al", "Al", "Al", "As", "As", "As", "As", "As", "As", "In", "In", "In", "In", "In", "In", "As", "As", "As", "As", "As", "As", "Al", "Al", "Al", "Al", "Al", "Al", "As", "As", "As", "As", "As", "As", "In", "In", "In", "In", "In", "In", "As", "As", "As", "As", "As", "As", "Al", "Al", "Al", "Al", "Al", "Al", "As", "As", "As", "As", "As", "As", "In", "In", "In", "In", "In", "In", "As", "As", "As", "As", "As", "As", "Al", "Al", "Al", "Al", "Al", "Al", "As", "As", "As", "As", "As", "As", "Sc", "Sc", "Sc", "Ga", "Sc", "Sc", "Ga", "Ga", "Ga", "Sc", "Ga", "Ga", "Ga", "Ga", "As", "Ga", "Ga", "Ga", "Ga", "Sc", "Sc", "Ga", "Sc", "Sc", "Sc", "Ga", "Ga", "Ga", "Ga", "Ga", "Ga", "Ga", "Ga", "Ga", "Ga", "Ga", "Ga", "Ga", "Ga", "Ga", "Sc", "Sc", "Sc", "Sc", "Sc", "Sc", "Sc", "Sc", "Sc", "Sc", "Ga", "Ga", "Ga", "Ga", "Ga", "Ga", "Ga", "Ga", "Ga", "Ga"], "cartesian_positions_angstrom": [[4.035, 8.713, -16.254], [0.667, 11.199, -16.272], [5.815, 1.247, -16.19], [7.394, 6.263, -16.22], [2.406, 3.773, -16.13], [3.002, 10.787, -15.523], [7.767, 3.57, -15.406], [6.318, 8.265, -15.292], [4.465, 6.098, -15.28], [4.81, 3.35, -15.352], [1.153, 8.607, -15.199], [1.38, 5.845, -15.249], [8.211, 0.805, -15.268], [6.242, 11.093, -15.102], [2.971, 1.187, -15.018], [3.979, 11.721, -13.428], [4.222, 9.048, -13.319], [1.113, 11.393, -13.314], [6.37, 1.42, -13.27], [7.416, 9.242, -13.257], [2.253, 4.093, -13.148], [7.723, 6.398, -13.202], [5.453, 4.632, -13.142], [2.716, 6.719, -13.069], [1.039, 1.619, -12.899], [7.901, 3.709, -12.745], [4.171, 2.501, -12.506], [1.53, 8.755, -12.345], [6.807, 11.493, -12.191], [5.979, 7.876, -11.579], [4.47, 0.272, -10.869], [2.083, 10.706, -10.455], [8.301, 0.393, -10.485], [2.107, 5.588, -10.434], [6.292, 2.73, -10.275], [2.106, 2.632, -10.319], [6.337, 9.919, -10.003], [6.187, 5.571, -10.041], [4.104, 10.442, -8.687], [0.093, 6.227, -8.723], [4.146, 2.047, -8.626], [0.143, 10.447, -8.552], [4.039, 6.222, -8.658], [0.037, 2.116, -8.485], [-0.021, 0.03, -7.152], [8.349, 4.251, -7.23], [8.363, 8.258, -7.296], [4.122, 0.022, -7.25], [4.144, 4.175, -7.275], [4.143, 8.275, -7.31], [6.189, -0.005, -5.885], [6.237, 4.163, -5.912], [6.247, 8.315, -5.956], [2.076, -0.006, -5.869], [2.099, 4.149, -5.875], [2.098, 8.319, -5.906], [6.233, 10.389, -4.298], [6.233, 2.078, -4.298], [6.233, 6.233, -4.298], [2.078, 10.389, -4.298], [2.078, 2.078, -4.298], [2.078, 6.233, -4.298], [0.0, 10.389, -2.695], [0.0, 2.078, -2.695], [0.0, 6.233, -2.695], [4.156, 10.389, -2.695], [4.156, 2.078, -2.695], [4.156, 6.233, -2.695], [0.0, 0.0, -1.348], [8.311, 4.156, -1.348], [8.311, 8.311, -1.348], [4.156, 0.0, -1.348], [4.156, 4.156, -1.348], [4.156, 8.311, -1.348], [6.233, 0.0, 0.0], [6.233, 4.156, 0.0], [6.233, 8.311, 0.0], [2.078, 0.0, 0.0], [2.078, 4.156, 0.0], [2.078, 8.311, 0.0], [6.233, 10.389, 1.603], [6.233, 2.078, 1.603], [6.233, 6.233, 1.603], [2.078, 10.389, 1.603], [2.078, 2.078, 1.603], [2.078, 6.233, 1.603], [0.0, 10.389, 3.206], [0.0, 2.078, 3.206], [0.0, 6.233, 3.206], [4.156, 10.389, 3.206], [4.156, 2.078, 3.206], [4.156, 6.233, 3.206], [0.0, 0.0, 4.554], [8.311, 4.156, 4.554], [8.311, 8.311, 4.554], [4.156, 0.0, 4.554], [4.156, 4.156, 4.554], [4.156, 8.311, 4.554], [6.228, -0.02, 5.922], [6.226, 4.126, 5.907], [6.231, 8.306, 5.903], [2.073, -0.035, 5.907], [2.071, 4.139, 5.88], [2.069, 8.303, 5.895], [2.036, 2.064, 7.467], [2.005, 6.21, 7.466], [6.226, 2.056, 7.534], [6.224, 10.362, 7.536], [6.18, 6.215, 7.483], [2.03, 10.353, 7.527], [4.118, 10.333, 9.108], [4.071, 6.28, 9.064], [4.089, 2.066, 9.086], [8.323, 1.958, 9.115], [-0.057, 6.146, 9.074], [-0.026, 10.319, 9.162], [4.193, 4.194, 10.324], [4.149, 12.412, 10.411], [8.251, 4.04, 10.395], [4.079, 8.302, 10.528], [0.048, 12.378, 10.557], [-0.104, 8.208, 10.451], [6.183, 0.212, 11.722], [2.152, 12.306, 11.896], [6.172, 4.094, 11.843], [6.132, 8.06, 11.878], [1.97, 4.29, 11.976], [1.95, 7.997, 11.933], [3.355, 2.128, 12.747], [4.185, 6.01, 12.982], [8.039, 6.085, 12.822], [5.555, 11.258, 13.627], [6.666, 2.01, 13.679], [2.69, 11.037, 14.368], [0.617, 8.765, 13.931], [1.002, 0.831, 14.132], [0.926, 3.311, 14.248], [6.098, 8.656, 14.513], [7.958, 11.064, 14.435], [4.544, 3.716, 14.872], [4.429, 0.752, 14.818], [2.933, 7.992, 14.646], [6.307, 5.923, 14.803], [2.321, 4.541, 16.058], [4.038, 9.382, 16.515], [7.396, 6.97, 16.794], [5.746, 2.052, 16.553], [7.614, 4.208, 16.425], [5.997, 11.693, 16.542], [0.724, 11.981, 16.535], [2.563, 1.727, 16.507], [4.353, 6.553, 16.561], [0.983, 9.205, 16.642], [4.453, 3.891, 17.636], [6.334, 9.031, 17.437], [7.966, 1.468, 17.501], [1.366, 6.328, 17.459], [3.042, 11.463, 17.36], [6.131, 5.542, 18.676], [7.791, 10.587, 18.722], [1.134, 3.129, 18.62], [2.811, 8.056, 18.629], [4.418, 0.589, 18.732], [3.396, 2.628, 19.639], [5.137, 7.635, 19.518], [6.76, 0.151, 19.587], [0.163, 5.13, 19.595], [1.811, 10.117, 19.532], [6.574, 2.936, 19.598], [8.263, 7.945, 19.632], [1.556, 0.454, 19.565], [3.231, 5.461, 19.602], [4.902, 10.432, 19.605], [6.461, 5.916, 21.544], [8.096, 10.888, 21.548], [1.462, 3.439, 21.626], [3.091, 8.442, 21.544], [4.798, 0.916, 21.592], [1.251, 6.233, 21.649], [2.869, 11.245, 21.572], [4.602, 3.727, 21.612], [6.209, 8.719, 21.578], [7.91, 1.234, 21.58], [6.968, 3.273, 22.553], [0.192, 8.266, 22.548], [1.926, 0.835, 22.569], [3.62, 5.838, 22.419], [5.147, 10.708, 22.56]]}}], "notes_on_the_results": {"notes": ["in cells 1, 2 and 3 the two interfaces together are rich in the semiconductor's anions, as the search could choose among a face's endings and add atoms; a real contact with fewer to draw on could have another barrier", "in 2 of its 3 cells the two crystals have mixed, so the interface isn't abrupt: the barrier there is that of the mixed layer found, and not of the contact's own crystal and face, and the interface energy includes the heat of that reaction, as far as this thin cell and short search let it go", "the search could add or remove atoms at the chemical potentials given, as if from a reservoir, and the interface energy includes what that gained; had the two crystals been their only source, with pure elements left over or the alloy's proportions shifted, the same cells would give 0.99 J/m², or less if those elements reacted in turn", "along (001) this ordered alloy is a stack of pure planes, and the search tried only three of each face's four endings, so which parent compound's layer meets the contact, and a surplus of up to a plane, may come from that limit or from only a slight preference"]}, "run_times": ["structure search with the learned potential PET-MAD, 4 runs (122 to 188 atoms): 591 to 1,524 s each on 16 vCPUs (AMD EPYC).", "r²SCAN relaxation in our DFT code, 2 runs (183 to 188 atoms): 154 to 180 s each on 60 vCPUs (AMD EPYC).", "r²SCAN single point in our DFT code (183 atoms): 440 s on 60 vCPUs (Intel Xeon).", "r²SCAN relaxation in our DFT code (122 atoms): 209 s on 16 vCPUs (Intel Xeon).", "r²SCAN single point in our DFT code (122 atoms): 291 s on 16 vCPUs (Intel Xeon).", "r²SCAN single point in our DFT code (188 atoms): 180 s on 60 vCPUs (Intel Xeon)."]}